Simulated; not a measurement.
{"formula": "Ta3MoFe2", "space_group": "P4/mmm", "property": "altermagnetism and spin splitting", "method": {"name": "r²SCAN", "program": "dft", "known_error": "Its classing of a given order agreed with a second analysis for all 137 antiferromagnets in our tests, so it is as sure as the calculated order and structure."}, "notes": ["In the calculated order, spins are opposed in all of the Fe–Fe pairs at 2.92 Å and in none at 3.14 Å. The real crystal's pattern can be another.", "The values leave out spin–orbit coupling.", "The remaining notes are on the crystal's structure and ground state.", "r²SCAN puts the magnetic metals Cr, Fe and Co too low in energy beside many of their compounds, so one that has been made can seem unstable, most of all where that element is among its competing phases.", "r²SCAN can give a metal moments that are too large, or that the real one lacks, and can choose the wrong order."], "values": {"is_altermagnet": false, "largest_spin_moment_within_a_sphere_μB": 1.6}, "structure": {"cell": {"a": 3.142, "c": 9.206}, "sites": [["Ta", "1a", 0, 0, 0], ["Ta", "2g", 0, 0, 0.327], ["Mo", "1d", 0.5, 0.5, 0.5], ["Fe", "2h", 0.5, 0.5, 0.1588]], "relaxed_in": "r²SCAN", "starting_structure": "a calculated one from the Alexandria database"}, "ground_state": {"method": "r²SCAN", "program": "dft", "energy_above_hull_meV_per_atom": 59, "magnetic_order": "antiferromagnetic"}, "notes_on_the_results": {"notes": ["It isn't an altermagnet, since a translation takes one spin's atoms to the other's, which makes the two spins' bands the same at every k-point. None of the orders that were searched is one."]}}